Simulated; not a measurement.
{"formula": "Ca3AgAl3Si2", "space_group": "P-62m", "property": "Bader charges", "method": {"name": "r²SCAN, with Bader's analysis of the density", "program": "our DFT code", "known_error": "In our tests on over 100 crystals, our DFT code's and VASP's mean charges of an element differed by 0.01 e in the median, and by about 0.3 e at most, in perchlorates, where our DFT code's match a calculation with all the electrons."}, "notes": ["A Bader charge is not an oxidation state: in a salt it's usually smaller, and in an alloy it also counts how the atoms share the space.", "Our own script averages the atoms' charges, and gives any maximum of the density on a bond between two like atoms of a non-metal or metalloid to those atoms.", "Electrons between the atoms, as in an electride, count as an atom's unless the density has a maximum there."], "structure": {"cell": {"a": 6.936, "c": 4.45}, "sites": [["Ca", "3f", 0.4284, 0, 0], ["Ag", "1a", 0, 0, 0], ["Al", "3g", 0.7572, 0, 0.5], ["Si", "2d", "1/3", "2/3", 0.5]], "relaxed_in": "r²SCAN", "starting_structure": "a calculated one from the Alexandria database"}, "values": {"mean_charges_e": {"Ca": 1.33, "Ag": -1.85, "Al": 0.76, "Si": -2.21}, "mean_basin_volumes_Å3": {"Ca": 13.6, "Ag": 30.0, "Al": 15.6, "Si": 33.8}}, "ground_state": {"method": "r²SCAN", "program": "our DFT code", "energy_above_hull_meV_per_atom": 0, "magnetic_order": "none"}, "run_times": {"this_property": ["Our DFT code, r²SCAN single point with Bader charges (9 atoms, 539 k-points): 24 s on 4 vCPUs (AMD EPYC)."]}}